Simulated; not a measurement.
{"formula": "HgZn2Se3", "space_group": "Cc", "property": "point defect", "of": {"defect": "Al on Zn's site", "site": ["Zn", "4a", 0.0025, 0.417, 0.0037]}, "method": {"name": "DD-RSH-CAM supercell at one k-point, with the atoms held where r²SCAN+rVV10 left them after a search in PBEsol, and corrected for its size", "program": "VASP 6.6.1, with our DFT code for the band gap and the permittivities, and pydefect 0.10.1 for the correction", "known_error": "Seventeen donors' levels were 0.19 eV from measured ones on average, but the six deeper than 0.1 eV were 0.4 off and the worst 1.7."}, "notes": ["Charges from +1 to −1 were calculated, in a supercell of 48 atoms whose images lie 10.8 Å apart. There, at one mean-value k-point, away from Γ, VASP relaxed twelve defect structures with PBEsol, and then, with r²SCAN+rVV10, the best at each charge that the defect held. A relaxation stops, often at its first step in the second functional, once it is predicted to gain under 4 meV more in the first or 8 meV in the second, and that gain is counted. One that runs out of steps may have up to 50 meV left. The size correction (after Kumagai and Oba) uses a static permittivity of 12.6 to 13.4 by axis. Of two sites it is on the one that is lowest at a charge of +1, by 0.02 eV in PBEsol. Its other charges were started only there, and on another site its levels may differ.", "Only the nearest neighbours are listed, so longer bonds may be left out.", "A shallow level's depth isn't the hybrid's own, since the model takes its mass and permittivity from the study in r²SCAN.", "The remaining notes are on the crystal's structure and ground state.", "Without spin–orbit coupling, a narrow gap in r²SCAN+rVV10 of a compound of Sb, Te, Hg or Tl can be too wide as well as too narrow.", "With spin–orbit coupling a gap in r²SCAN+rVV10 is usually too narrow, so it needn't be nearer the real one than the gap without."], "caution": "Some of these results are doubtful; see the notes after them.", "structure": {"cell": {"a": 7.094, "b": 12.335, "c": 7.073, "beta": 109.09}, "sites": [["Hg", "4a", 0, 0.0873, 0], ["Zn", "4a", 0.0025, 0.417, 0.0037], ["Zn", "4a", 0.0034, 0.2545, 0.5056], ["Se", "4a", 0.1055, 0.4184, 0.3698], ["Se", "4a", 0.1379, 0.2629, 0.8726], ["Se", "4a", 0.1405, 0.0947, 0.3961]], "relaxed_in": "r²SCAN+rVV10", "starting_structure": "a calculated one from the Alexandria database"}, "values": {"host_band_gap_eV": 1.88, "stable_charges": [1, 0], "transition_levels": [{"charges": "+1/0", "above_valence_band_eV": 1.88, "below_conduction_band_eV": 0.0, "kind": "shallow donor"}]}, "ground_state": {"method": "r²SCAN+rVV10", "program": "our DFT code", "energy_above_hull_meV_per_atom": 15, "magnetic_order": "none"}, "notes_on_the_results": {"notes": ["VASP then ran DD-RSH-CAM on two of the defect's structures and on the perfect cell, with the atoms held. Those are the states that were stable in r²SCAN or might become so, and the hybrid hasn't tested any other charge. The valence-band top is the perfect cell's highest level, moved by r²SCAN's step from its k-point to the true top, and the gap of 1.9 eV is DD-RSH-CAM's by our DFT code. These values leave out spin–orbit coupling, which narrows the ground state's gap by 0.11 eV. DD-RSH-CAM's share of exact exchange falls from 100% at short range to 13% at long range, which is the inverse of the crystal's electronic permittivity, and is half way between at 0.4 Å.", "As the Fermi level rises through the gap, the defect's charge goes from +1 to 0. (+1/0) is shallow: no deeper state of its electron was found, and a hydrogen-like model with a calculated band mass of 0.099 free-electron masses binds it by under 0.01 eV. No negative state was found to be stable in the gap.", "Counting from the valence-band top, the study from r²SCAN+rVV10's energies, in HSE06's gap of 1.4 eV, has (+1/0) shallow, under 0.01 eV from the conduction-band bottom by a hydrogen-like model.", "At a charge of +1, it has 4 Se at 2.39 to 2.41 Å, where Zn had 4 Se at 2.44 Å.", "In DD-RSH-CAM some of the charge is in a band at a charge of 0, so that state is left out.", "At a charge of −1 the extra electrons spread widely from each of the search's usual starting structures that settled in PBEsol, whose conduction band lies too low. So four distorted starting structures were relaxed again at a k-point where that band lies 0.49 eV higher. The lowest structure that kept those electrons localised was relaxed in r²SCAN+rVV10 at the usual k-point, and kept them there too.", "These further numbers aren't settled. A state at a charge of 0 isn't counted, since some of the charge is in a band. If it is counted, then by DD-RSH-CAM's own states, at +1 and 0, (+1/0) lies 0.69 eV inside the conduction band. The energy of so spread an electron depends on the cell. At its one k-point, the perfect crystal's lowest empty level lies 1.08 eV above the conduction-band bottom, and the electron gains up to 0.22 eV by exchange with itself."]}, "run_times": {"this_property": ["Our DFT code, r²SCAN DFPT permittivity and Born charges with their ground state (12 atoms, 100 k-points, further k-points of its own for the field's response): 8 s on one H100 GPU.", "Our DFT code, RPA@r²SCAN dielectric matrix at one q-point with its ground state (12 atoms, 3 k-points, 1,220 empty bands, 150 eV screening cutoff): 30 s on 16 vCPUs (AMD EPYC).", "Our DFT code, DD-RSH-CAM single point (12 atoms, 4×4×4 k-mesh): 4.8 min on 16 vCPUs (AMD EPYC).", "Our DFT code, r²SCAN single point, 2 runs (12 atoms): 14 s (36 k-points) and 34 s (135 k-points) on 4 vCPUs (AMD EPYC).", "Our DFT code, r²SCAN single point with band energies (12 atoms, 100 k-points, bands at 150 k-points): 22 s on 16 vCPUs (AMD EPYC).", "Our DFT code, r²SCAN single point with band energies, 2 runs (12 atoms): 22 s (4×4×4 k-mesh, bands at 4 k-points) and 26 s (100 k-points, bands at 5 k-points) on 4 vCPUs (AMD EPYC).", "Our DFT code, HSE06 single point (12 atoms, 4×4×4 k-mesh): 2.6 min on 16 vCPUs (AMD EPYC).", "Our DFT code, r²SCAN DFPT Γ-point phonons, permittivity and Born charges with their ground state (12 atoms, 100 k-points, further k-points of its own for the field's response): 3.1 min on 16 vCPUs (AMD EPYC).", "pydefect, finite-size charge corrections, 13 runs: 2 to 3 s each on 4 vCPUs, summing to 27 s.", "Its runs, timed or not, include those on the perfect crystal, and the semilocal search for the defect's structures."]}}